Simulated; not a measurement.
{"formula": "SrLa5In6", "space_group": "Immm", "property": "orbital make-up of the electronic states", "method": {"name": "r²SCAN, with Löwdin's projections of the states", "program": "our DFT code", "known_error": "In our tests on 61 crystals, our DFT code and VASP agreed within 0.05 eV on a centre and 1 point on a share nine times in ten, but another choice of orbitals often changes a share by 10 to 60% of itself, and typically moves a centre by 0.1 eV, or by 0.3 for an early metal's d and 0.7 for a metal's p."}, "notes": ["Our DFT code projects the states on free atoms' orbitals, made orthogonal by Löwdin's method, and our own script averages over energy, so counts and shares are approximate.", "A shell's centre is the mean energy of the middle 80% of its filled states, over all its element's atoms, and its marks are the means around their 10% and 90% points. Its count includes its share of the bonds, so a formally empty shell has one too.", "Energies are from the Fermi level, and states are counted down to −12 eV, or −17 for La 5d, In 5s and In 5p. A shell may have gaps between its marks, so its centre is a mean and needn't be a level. Weight in a distant band can pull a mark far out, and the centre too.", "Densities of states are of both spins, and are converged to about 5%, except beside narrow peaks and in dips. Those at the Fermi level are averaged over about 0.1 eV, so beside a steep edge they take in its tail.", "The rest of the states lies in shells that aren't named, such as most elements' outer s, or in no orbital, as between the atoms. Most metals' empty p shells aren't projected on, so their neighbours' counts and shares take in part of that weight.", "The empty d shell of Sr is projected on for the shares, and not for the counts.", "The d shells of Sr and La are wide enough to take in part of the neighbours' states, so their weight in the filled states and at the Fermi level can be too high.", "The f shell of La is empty in the free atom, so its count is mixed in from other states, and its weight in the filled states and at the Fermi level depends much on the projection.", "These states are calculated without spin–orbit coupling, which would split In 5p."], "structure": {"cell": {"a": 5.615, "b": 7.919, "c": 16.922}, "sites": [["Sr", "2a", 0, 0, 0], ["La", "2d", 0.5, 0, 0.5], ["La", "4i", 0, 0, 0.3289], ["La", "4j", 0.5, 0, 0.1593], ["In", "4h", 0, 0.2392, 0.5], ["In", "8l", 0, 0.2552, 0.1677]], "relaxed_in": "r²SCAN", "starting_structure": "a calculated one from the Alexandria database"}, "values": {"filled_shells": {"La 5d": {"electrons_per_atom": 2.2, "centre_eV": -1.75, "lower_mark_eV": -5.3, "upper_mark_eV": -0.2}, "La 4f": {"electrons_per_atom": 0.1, "centre_eV": -0.95, "lower_mark_eV": -3.2, "upper_mark_eV": -0.2}, "In 5s": {"electrons_per_atom": 1.3, "centre_eV": -5.32, "lower_mark_eV": -6.2, "upper_mark_eV": -3.5}, "In 5p": {"electrons_per_atom": 2.1, "centre_eV": -1.42, "lower_mark_eV": -3.5, "upper_mark_eV": -0.4}}, "states_at_the_fermi_level_per_eV_per_atom": 0.59, "mean_states_per_eV_per_atom_in_ranges_from_the_fermi_level": {"−1.5 to 0 eV": 0.76, "−0.3 to 0 eV": 0.81, "0 to 0.3 eV": 0.45, "0 to 1.5 eV": 1.18}, "shares_at_the_fermi_level_percent": {"La 5d": 58, "In 5p": 26, "La 4f": 5, "Sr 4d": 5, "In 5s": 3, "the rest": 3}, "states_at_the_fermi_level_per_eV_per_atom_of_its_element": {"Sr 4d": 0.36, "La 5d": 0.82, "La 4f": 0.077, "In 5s": 0.036, "In 5p": 0.3}}, "ground_state": {"method": "r²SCAN", "program": "our DFT code", "energy_above_hull_meV_per_atom": 27, "magnetic_order": "none"}, "notes_on_the_results": {"notes": ["Within 1.5 eV of the Fermi level the density of states, per eV and atom and averaged over about 0.1 eV, is highest (1.82) at +1.00 eV. Within 1.5 eV of the Fermi level it is lowest (0.41) at +0.25 eV."]}, "run_times": {"this_property": ["Our DFT code, r²SCAN single point with density of states, 2 runs (12 atoms, 7×7×7 k-mesh, 13×13×13 k-mesh for the density of states): 91 to 92 s each on 16 vCPUs (AMD EPYC).", "Of these, the runs added for the analysis of the shells (methods run: r²SCAN) used 25 vCPU-minutes.", "Of these, the runs added for the analysis of the Fermi level (methods run: r²SCAN) used 24 vCPU-minutes.", "A calculation may also rest on runs that weren't added for it."]}}